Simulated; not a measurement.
{"guest": "N", "face": "hexagonal MoSi₂(10-11)", "about": "N on the face and between the atoms under it. That bears on whether it gathers at the face of a growing film of MoSi2, or is buried in it. The face was cut from the crystal with a = 4.61, c = 6.60 Å, with Si outermost.", "coverage": "7 N atoms in the cell, or 9.8 on each nm². One goes under the face while the others stay on their sites.", "method": "Plane-wave PAW DFT in VASP 6.6.1, with its usual datasets at 450 eV. rev-vdW-DF2 made the structures, from the proposals of the learned potential PET-MAD. RPBE, BEEF-vdW and r²SCAN+rVV10 are single points on those, with all lengths scaled to each one's own lattice. The face is an ideal one, in a small cell with no other defect, and energies are electronic unless they say otherwise. The slab is Mo18Si40, 10.2 Å thick with its lowest 18 atoms held, in a cell of 0.71 nm² by 23.8 Å. Its k-mesh is 3×3 for structures and 4×4 shifted for energies, which are extrapolated from a Gaussian smearing of 0.2 eV, and have a dipole correction. The slab's runs have no spin, and each state was tested for a magnet from one start in rev-vdW-DF2. Against rev-vdW-DF2's, lengths are +0.5% in RPBE, +0.0% in BEEF-vdW, -0.5% in r²SCAN+rVV10. A depth is measured from the surface that a ball of radius 4 Å traces as it rolls over the film's nuclei. An atom is on the face where that is negative, shallow down to 2.15 Å, and deep from there to 4.3 Å.", "search": "PET-MAD relaxed 64 layers on the lone atom's sites, and DFT 2 of them. The layer is the lowest whose atoms all stay apart and on the face. It was then lowered by 2 moves of a single atom each to a better site on the face. The atom that goes under is PET-MAD's most weakly bound, among those whose removal moves no other by over 0.9 Å, if there are any. PET-MAD relaxed 480 starts of that atom, on the face and under it, and found 106 minima that leave the other atoms on their sites. DFT relaxed the lowest few of each zone. A zone's state is the lowest that ended there. Any structure in which whole planes of the film had slid was set aside, even if lower, since these values are for the unfaulted film. PET-MAD then tried 96 bands between near minima, and 48 pushes of the atom. A top is the highest saddle that DFT converged on the lowest route that was found between two states, and was followed down on both sides. A route may begin at any site on the face whose depth is less than −0.8 Å, since moves along the face are taken to be easier. A lower state or route may exist, and a hop this near the face needn't have the bulk's barrier. Last, as a test, each buried state with a film atom over 0.6 Å off its clean site was shaken at random, by about 0.08 Å an atom, and relaxed again. One such shake can miss an unstable state.", "known_errors": ["Our check against measurements, mostly quoted ones, had only lone atoms in pure metals, with no halogen and only two on a lattice site. It added the interstitials' zero-point energies. For the deepest H's energy against the enthalpy of solution in the bulk, in 14 cases (H), rev-vdW-DF2 was off by a mean 0.11 eV (24% of their mean size), and by 21% in the changes between them, which met our mark. The first figure is 42% in RPBE, 52% in BEEF-vdW and 23% in r²SCAN+rVV10. For the face's state against the deepest, beside the enthalpy of segregation, in 15 cases (C, S, Si and H), rev-vdW-DF2 was off by a mean 0.29 eV (23% of their mean size), and by 56% in the changes between them, which missed our mark. The first figure is 25% in RPBE, 25% in BEEF-vdW and 30% in r²SCAN+rVV10. Those on a lattice site were off by 0.70 eV (50%) and 0.75 eV (79%), against measurements that we had marked beforehand as weak.", "For the barriers against measured ones, most of which are of diffusion in the bulk and were set beside the inner hop's, in 15 cases (C, H, N and O), rev-vdW-DF2 was off by a mean 0.24 eV (18% of their mean size), and by 34% in the changes between them, which missed our mark. The first figure is 17% in RPBE, 19% in BEEF-vdW and 19% in r²SCAN+rVV10.", "In random samples, the differences between a case's states and tops moved by a mean 0.01 eV (1% of their mean size) and at most 0.10 eV, in 174 cases, with two more k-points each way in rev-vdW-DF2. Lone atoms' formation energies then moved by a mean 0.01 eV (1% of their mean size) and at most 0.14 eV, in 171 cases. The Bader charges' grid wasn't tested.", "Our DFT code, a second code with its own datasets, differed on the energies between states and tops by a mean 0.02 eV (1% of their mean size) and at most 0.14 eV, in 122 cases, and in r²SCAN+rVV10 by a mean 0.02 eV (1% of their mean size) and at most 0.15 eV, in 122 cases. It didn't repeat the formation energies.", "On lattice sites, a larger slab moved those differences in rev-vdW-DF2 by a mean 0.11 eV (13% of their mean size) and at most 0.53 eV, in 18 cases, and the formation energies by a mean 0.09 eV (5% of their mean size) and at most 0.59 eV, in 20 cases.", "Between the atoms, a larger slab moved those differences in rev-vdW-DF2 by a mean 0.08 eV (4% of their mean size) and at most 0.37 eV, in 9 cases, and the formation energies by a mean 0.05 eV (4% of their mean size) and at most 0.20 eV, in 9 cases.", "With three times the starts, on the same potential, 1 of 119 states and 1 of 15 tops were new or over 0.05 eV lower."], "states": {"on the face": {"mean_formation_energy_eV": {"from": "NH3 less 3/2 H2, in the gas", "rev-vdW-DF2": 0.05, "RPBE": 0.47, "BEEF-vdW": 0.17, "r²SCAN+rVV10": 0.08, "range": "0.42 eV, 218% of their mean size", "signs": "agree"}, "in_rev-vdW-DF2": {"depth_Å": -0.4, "height_over_the_clean_face's_outermost_atoms_Å": -0.52, "nearest_neighbours_Å": {"Si": [1.78, 1.79], "Mo": [2.12, 2.16]}, "nearest_other_guest_Å": 2.52, "bader_charge_e": -1.84, "largest_move_of_a_film_atom_Å": 1.76, "strain_energy_of_the_film_without_its_guests_on_the_structures_mesh_eV": 4.98, "wavenumbers_cm-1": "397 536 714", "it_and_its_neighbours_Å": "N 0.00 0.00 -0.52; Si -0.41 -1.73 -0.53; Si -1.48 0.91 -0.09; Mo 1.95 -0.39 -1.24; Mo -0.16 1.12 -2.37; N -1.69 4.27 1.09; N 3.79 -3.39 0.69; N 1.27 -2.16 -0.24; N 2.65 0.84 0.42; N -1.38 -2.62 0.68; N 3.63 3.39 0.79"}}, "shallow": {"energy_over_that_on_the_face_eV": {"rev-vdW-DF2": -0.03, "RPBE": -0.02, "BEEF-vdW": -0.08, "r²SCAN+rVV10": -0.09, "range": "0.07 eV, of values near zero", "signs": "too near zero to tell"}, "in_rev-vdW-DF2": {"depth_Å": 0.04, "height_over_the_clean_face's_outermost_atoms_Å": -0.47, "nearest_neighbours_Å": {"Si": [1.75, 1.78], "Mo": [2.2]}, "nearest_other_guest_Å": 2.94, "bader_charge_e": -1.93, "largest_move_of_a_film_atom_Å": 1.88, "strain_energy_of_the_film_without_its_guests_on_the_structures_mesh_eV": 5.48, "wavenumbers_cm-1": "381 571 694", "it_and_its_neighbours_Å": "N 0.00 0.00 -0.47; Si -1.16 1.30 -0.64; Si -0.69 -1.38 0.42; Mo 0.39 -1.07 -2.35; N -1.22 2.26 0.97; N 1.51 3.31 0.64; N 1.59 -4.08 -0.37; N 3.46 -1.48 0.34; N -0.96 -4.79 0.77; N -3.80 1.14 0.96"}}, "deep": {"energy_over_that_on_the_face_eV": {"rev-vdW-DF2": 2.27, "RPBE": 2.36, "BEEF-vdW": 2.39, "r²SCAN+rVV10": 2.45, "range": "0.18 eV, 8% of their mean size", "signs": "agree"}, "in_rev-vdW-DF2": {"depth_Å": 2.48, "height_over_the_clean_face's_outermost_atoms_Å": -2.34, "nearest_neighbours_Å": {"Si": [1.77, 1.84], "Mo": [2.01, 2.12]}, "nearest_other_guest_Å": 3.27, "bader_charge_e": -1.9, "largest_move_of_a_film_atom_Å": 1.59, "strain_energy_of_the_film_without_its_guests_on_the_structures_mesh_eV": 6.67, "wavenumbers_cm-1": "388 500 716", "it_and_its_neighbours_Å": "N 0.00 0.00 -2.34; Si -0.69 1.56 -2.82; Si 0.53 -0.60 -4.00; Mo -0.99 -1.45 -1.36; Mo 1.87 1.00 -2.33; N 1.37 -0.45 1.05; N -4.00 0.72 0.66; N 1.52 2.10 -0.33; N -2.15 -4.09 0.41; N -1.03 1.25 0.66; N -1.33 -1.58 0.99"}}}, "barriers": {"rates": "By transition-state theory for one atom, at kT/h over the highest in free energy of the top and the two states, with no tunnelling or count of equivalent paths. Only that atom vibrates, harmonically and as in rev-vdW-DF2, with modes under 50 cm⁻¹ raised to that. At a top it has the two modes across its own motion.", "°C": [200, 300, 400], "from the face to the shallow state": {"route": "PET-MAD's route has 8 saddles, of which DFT tried the highest 4. DFT tried the tops of 2 routes.", "inward": {"rev-vdW-DF2_zero_point_change_to_the_top_eV": -0.03, "rev-vdW-DF2_prefactor_at_300_°C_per_s": "7.8e+12"}, "outward": {"no_single_barrier_or_rate": "In rev-vdW-DF2 on the structures' mesh, the route passes a minimum 0.40 eV under this state, at a depth of 0.0 Å, from which it has to climb 1.22 eV. That minimum would hold the atom, and the top's height wouldn't give the time that this way takes."}, "top_in_rev-vdW-DF2": {"height_over_the_clean_face's_outermost_atoms_Å": 0.79, "nearest_neighbours_Å": {"Si": [1.71, 1.77, 1.79]}, "nearest_other_guest_Å": 2.76, "bader_charge_e": -2.23, "largest_move_of_a_film_atom_Å": 1.64, "strain_energy_of_the_film_without_its_guests_on_the_structures_mesh_eV": 6.71, "wavenumbers_cm-1": "487 737"}, "minima_on_its_two_sides_in_rev-vdW-DF2": {"outer": {"is": "on the face", "depth_Å": -1.07, "eV_against_the_top_on_the_structures_mesh": -0.04}, "inner": {"is": "with one of the layer's guests under the face", "depth_Å": -0.99, "eV_against_the_top_on_the_structures_mesh": -0.66}}}, "from the shallow state to the deep state": {"route": "PET-MAD's route has 6 saddles, of which DFT tried the highest 2. DFT tried the tops of 2 routes.", "inward": {"barrier_eV": {"rev-vdW-DF2": 2.51, "RPBE": 2.61, "BEEF-vdW": 2.7, "r²SCAN+rVV10": 2.82, "range": "0.31 eV, 12% of their mean size"}, "rev-vdW-DF2_zero_point_change_to_the_top_eV": -0.03, "rev-vdW-DF2_prefactor_at_300_°C_per_s": "8.1e+12", "log10_rate_constant_per_s": {"rev-vdW-DF2": [-13.6, -8.9, -5.7], "RPBE": [-14.6, -9.8, -6.4], "BEEF-vdW": [-15.6, -10.6, -7.1], "r²SCAN+rVV10": [-16.9, -11.6, -8.0], "range": [3.3, 2.7, 2.3]}}, "outward": {"no_single_barrier_or_rate": "In rev-vdW-DF2 on the structures' mesh, the route passes a minimum 1.62 eV under this state, at a depth of 1.0 Å, from which it has to climb 1.57 eV. That minimum would hold the atom, and the top's height wouldn't give the time that this way takes.", "top_over_this_state_eV": {"rev-vdW-DF2": 0.21, "RPBE": 0.23, "BEEF-vdW": 0.22, "r²SCAN+rVV10": 0.28, "range": "0.07 eV, 30% of their mean size"}}, "top_in_rev-vdW-DF2": {"depth_Å": 2.17, "height_over_the_clean_face's_outermost_atoms_Å": -2.0, "nearest_neighbours_Å": {"Si": [1.71], "Mo": [1.94, 2.06]}, "nearest_other_guest_Å": 3.03, "bader_charge_e": -1.63, "largest_move_of_a_film_atom_Å": 1.65, "strain_energy_of_the_film_without_its_guests_on_the_structures_mesh_eV": 6.59, "wavenumbers_cm-1": "444 742", "it_and_its_neighbours_Å": "N 0.00 0.00 -2.00; Si -0.57 1.35 -2.87; Mo -0.73 -1.70 -1.42; Mo 1.96 0.58 -2.29; N 1.54 -0.67 1.04; N -3.80 0.51 0.67; N 1.70 1.86 -0.31; N -1.92 -4.30 0.39; N -0.86 1.07 0.76; N -1.07 -1.80 0.87"}, "minima_on_its_two_sides_in_rev-vdW-DF2": {"outer": {"is": "shallow", "depth_Å": 1.39, "eV_against_the_top_on_the_structures_mesh": -0.92}, "inner": {"is": "deep", "depth_Å": 2.48, "eV_against_the_top_on_the_structures_mesh": -0.22}}}}, "doubts": ["Some of these results are doubtful; see the notes after them."], "notes_on_the_results": {"doubts": ["The layer has rebuilt the face, with one of the film's atoms 1.8 Å off its clean site. The film's sites are counted from that form, and other such forms may be lower.", "The shallow state has a whole plane of the film shifted sideways by 0.3 Å, so its energy may depend on the slab's size.", "The deep state has a whole plane of the film shifted sideways by 0.3 Å, so its energy may depend on the slab's size.", "The top before the shallow state has a whole plane of the film shifted sideways by 0.3 Å, so its energy may depend on the slab's size.", "The top before the shallow state is mainly a motion of other atoms than the one that goes in, so its prefactors are rough."]}, "run_times": ["rev-vdW-DF2 single points on a crystal at several volumes in VASP (9 atoms): 502 s on 16 vCPUs (Intel Xeon).", "RPBE single points on a crystal at several volumes in VASP (9 atoms): 166 s on 16 vCPUs (Intel Xeon).", "BEEF-vdW single points on a crystal at several volumes in VASP (9 atoms): 733 s on 16 vCPUs (AMD EPYC).", "r²SCAN+rVV10 single points on a crystal at several volumes in VASP (9 atoms): 584 s on 16 vCPUs (AMD EPYC).", "a search with the learned potential PET-MAD, 13 runs (58 to 65 atoms): 19 to 3,850 s each on 16 vCPUs (AMD EPYC, Intel Xeon).", "rev-vdW-DF2 relaxation of a slab in VASP, with the learned potential PET-MAD choosing the steps, 21 runs (58 to 65 atoms): 481 to 1,683 s each on 16 vCPUs (AMD EPYC, Intel Xeon).", "rev-vdW-DF2 single point on a slab in VASP, with Bader's charges by critic2, 8 runs (58 to 65 atoms): 423 to 719 s each on 16 vCPUs (AMD EPYC, Intel Xeon).", "RPBE, BEEF-vdW and r²SCAN+rVV10 single points on a slab in VASP, 6 runs (58 to 65 atoms): 1,433 to 3,656 s each on 16 vCPUs (AMD EPYC, Intel Xeon).", "rev-vdW-DF2 test for spin in VASP (58 atoms): 1,044 s on 16 vCPUs (AMD EPYC).", "rev-vdW-DF2 test for spin, force constants of a guest, and single point without it in VASP, 5 runs (65 atoms): 1,705 to 2,537 s each on 16 vCPUs (AMD EPYC, Intel Xeon).", "rev-vdW-DF2 search for a saddle in VASP, with the learned potential PET-MAD choosing the steps, 8 runs (65 atoms): 1,021 to 2,276 s each on 16 vCPUs (AMD EPYC, Intel Xeon).", "rev-vdW-DF2 relaxations from a saddle's two sides in VASP, with the learned potential PET-MAD choosing the steps, 2 runs (65 atoms): 1,980 to 2,013 s each on 16 vCPUs (AMD EPYC).", "rev-vdW-DF2 relaxation of a molecule, and its single points in four functionals, in VASP, 2 runs (2 to 4 atoms): 132 to 197 s each on 16 vCPUs (AMD EPYC, Intel Xeon)."]}